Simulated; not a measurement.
{"material": "amorphous Si₂₃Sb₅S₆₂Te₁₀", "family": "infrared chalcogenide glasses", "design": {"base": "S", "second": "Te", "second_percent": 10, "third": "Si", "third_percent": 23, "fourth": "Sb", "fourth_percent": 5}, "nominal_atomic_percent": {"S": 62.0, "Sb": 5.0, "Si": 23.0, "Te": 10.0}, "method": "A learned potential (a NEP) cooled 6 melts of about 100 atoms (starting temperature 1200 K) at 0.7 K/ps, under 0.3 GPa, and another, PET-MAD, annealed them. r²SCAN+rVV10 then relaxed each glass's atoms and volume at 0 K. The melts were cooled under a load, which was chosen to bring six trial glasses near their measured densities. So fast a quench leaves more disorder than a real glass has, and the composition may really crystallise or unmix. VASP then calculated the cells in r²SCAN+rVV10 at one k-point, without spin. A cell counts as relaxed if no force is over 0.15 eV/Å. A learned potential proposes how the ions follow a strain or a field, and directions in which it slides are pinned. That can leave one cell's modulus a fifth too high. The moduli are Voigt's averages, an upper bound. Neighbours are counted within 0.4 Å of the sum of their covalent radii but not across four-membered rings, and their means are over the atoms. The mean bond length averages each kind of bond's median. The formation energy is from the elements' crystals and molecules, whose runs had their own cutoff and k-meshes, with no correction. The electrons' responses are plain r²SCAN's. The spectrum is of independent electrons on a finer mesh, with the empty bands raised by HSE06's shift. Tauc's line is fitted where α is 100,000 to 400,000 per cm. The index is at 1550 nm, from that spectrum alone. The index leaves out the defects' absorption, below the Tauc gap or under 0.25 eV in r²SCAN. A nearly gapless cell's index can be a fifth from the others'.", "check_against_measurements": {"summary": "Against measurements on chalcogenide films and glasses, this method's mean error, and its root-mean-square error in a change, were: density 3% low and 4% (32 cases, and 1 with no value); Young's modulus 14% low and 20% (32 cases); index 7% high and 11% (18 cases); dielectric constant κ 4% high and 24% (8 cases, and 2 with no value); Tauc gap 22% low and 29% (27 cases). Over amorphous materials of all sorts, they were 1% high and 2% for 50 bond lengths, and 1% high and 13% for 53 coordination numbers. Between like materials the Tauc gap did no better than predicting no change. There were too few cases to judge dielectric constant κ. No formation energy or thermal conductivity was compared.", "properties": {"density": {"bar": "met", "least_change_taken_as_resolved": "10%"}, "Young's modulus": {"bar": "missed, with an error in a change of 20%, against a bar of 13% and 44% for predicting no change", "least_change_taken_as_resolved": "22%"}, "refractive index": {"bar": "missed, with an error in a change of 11%, against a bar of 3.5% and 22% for predicting no change", "least_change_taken_as_resolved": "13%"}, "mean bond length": {"bar": "missed, with an error in a change of 2.7% among films, against a bar of 2% and 22% for predicting no change", "least_change_taken_as_resolved": "4%"}, "mean coordination number": {"bar": "missed, with an error in a change of 13% (15% among films), against a bar of 10% and 69% for predicting no change", "least_change_taken_as_resolved": "17%"}}, "failed": {"Tauc gap, between like materials": "an error in a change of 29%, against a bar of 9% and 24% for predicting no change"}}, "remarks": ["Tauc's line is fitted to the cells' mean r²SCAN spectrum of independent electrons, raised by that much, where α is 100,000 to 400,000 cm⁻¹."], "density_g_per_cm3": {"mean": 2.61, "standard_error": 0.033, "cells": 6}, "youngs_modulus_gpa": {"mean": 11.607, "standard_error": 1.245, "cells": 5}, "refractive_index": {"mean": 2.161, "standard_error": 0.019, "cells": 4}, "tauc_gap_ev": {"mean": 1.723, "standard_error": 0.062, "cells": 4}, "mean_coordination": {"mean": 2.55, "standard_error": 0.014, "cells": 6}, "mean_bond_length_angstrom": {"mean": 2.234, "standard_error": 0.006, "cells": 6}, "formation_energy_ev_per_atom": {"mean": -0.456, "standard_error": 0.003, "cells": 6}, "reuss_lower_bound_on_youngs_modulus_gpa": 8.498, "neighbours": {"S": {"S": {"number": 0.081, "median_distance_angstrom": 2.067}, "Sb": {"number": 0.253, "median_distance_angstrom": 2.49}, "Si": {"number": 1.487, "median_distance_angstrom": 2.136}, "Te": {"number": 0.18, "median_distance_angstrom": 2.431}}, "Sb": {"S": {"number": 3.133, "median_distance_angstrom": 2.49}, "Te": {"number": 0.133, "median_distance_angstrom": 2.877}}, "Si": {"S": {"number": 4.007, "median_distance_angstrom": 2.136}}, "Te": {"S": {"number": 1.117, "median_distance_angstrom": 2.431}, "Sb": {"number": 0.067, "median_distance_angstrom": 2.877}, "Te": {"number": 1.067, "median_distance_angstrom": 2.772}}}, "spectrum": {"note": "Near and below the gap it includes the defect states that so fast a quench leaves.", "photon_energy_ev": [0.7, 1.2, 1.7, 2.2, 2.7, 3.2, 3.7, 4.2, 4.7], "epsilon_2": [0.673, 0.872, 0.623, 0.596, 1.103, 2.123, 2.846, 3.405, 3.724]}, "notes_on_the_results": {"remarks": ["Cell 1 gave no response to a field. Its gap in r²SCAN is under 0.25 eV, which is too narrow for a finite field.", "Cell 2 gave no ions' response. The learned potential, which proposes the ions' moves, kept sliding into other minima.", "Cell 2 gave no elastic constants. The learned potential, which proposes the ions' moves, kept sliding into other minima.", "Cell 4 gave no response to a field. Its ε∞ was very uneven or far too large, as a level in the gap can make it, and is left out.", "HSE06's highest filled and lowest empty levels at Γ, which may be a defect's, lie 0.12, 0.68, 0.85, 0.67 eV apart in the cells. It puts the six levels on each side of the gap 0.51 eV further apart, on average, than r²SCAN does.", "The cells' own indices are 2.146, 2.198, 2.113, 2.184, and those cells' mean density is 2.601 g/cm³."]}, "run_times": ["melt and quench on a learned NEP in LAMMPS, and an anneal on PET-MAD-S 1.6, 6 runs (98 to 102 atoms): 1,040 to 1,114 s each on 4 vCPUs (AMD EPYC).", "r²SCAN+rVV10 relaxation in VASP, 6 runs (98 to 102 atoms): 471 to 2,121 s each on 16 vCPUs (AMD EPYC, Intel Xeon).", "r²SCAN response to a field in VASP, with no result: 127 s on 16 vCPUs (AMD EPYC).", "r²SCAN+rVV10 elastic constants in VASP, 5 runs (98 to 102 atoms): 1,066 to 2,090 s each on 16 vCPUs (AMD EPYC, Intel Xeon).", "HSE06 levels in VASP, 4 runs (98 to 102 atoms): 151 to 1,943 s each on 16 vCPUs (AMD EPYC, Intel Xeon).", "r²SCAN optical spectrum in VASP, 4 runs (98 to 102 atoms): 403 to 732 s each on 16 vCPUs (AMD EPYC, Intel Xeon).", "r²SCAN response to a field in VASP, 3 runs (98 to 102 atoms): 1,839 to 3,712 s each on 16 vCPUs (AMD EPYC, Intel Xeon).", "r²SCAN+rVV10 force constants in VASP, with no result, 2 runs: 332 to 347 s each on 16 vCPUs (AMD EPYC, Intel Xeon).", "r²SCAN+rVV10 elastic constants in VASP, with no result: 355 s on 16 vCPUs (AMD EPYC).", "r²SCAN+rVV10 force constants in VASP (98 atoms): 1,043 s on 16 vCPUs (AMD EPYC)."]}